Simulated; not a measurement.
{"formula": "C6H3F3", "space_group": "C2/c", "property": "band gap under pressure", "method": {"name": "r²SCAN+rVV10, from cells of slightly less and more volume with the shape and atoms relaxed, at 0 K", "program": "dft", "known_error": "In our tests of r²SCAN on nine mostly stiff crystals without moments, the gap's dE/d ln V was on average 1.0 eV from the measured one and its dE/dP 7 meV per GPa, though a soft crystal's error per GPa can be many times that."}, "notes": ["The remaining notes are on the crystal's structure and ground state.", "In a crystal of molecules, the gap in r²SCAN+rVV10 was typically 35 to 45% narrower than by G₀W₀ in our tests."], "caution": "Some of these results are doubtful; see the notes after them.", "values": {"gap_slope_with_pressure_meV_per_GPa": null, "gap_slope_with_log_volume_eV": null, "least_direct_gap_slope_with_log_volume_eV": null, "hydrostatic_bulk_modulus_GPa": null}, "structure": {"cell": {"a": 7.315, "b": 11.351, "c": 6.574, "beta": 112.89}, "sites": [["C", "4e", 0, 0.0772, 0.25], ["C", "4e", 0, 0.8332, 0.25], ["C", "8f", 0.1761, 0.0151, 0.3071], ["C", "8f", 0.1789, 0.1066, 0.8077], ["H", "4e", 0, 0.738, 0.25], ["H", "8f", 0.1812, 0.3476, 0.1485], ["F", "4e", 0, 0.1949, 0.25], ["F", "8f", 0.1558, 0.4225, 0.6381]], "relaxed_in": "r²SCAN+rVV10", "starting_structure": "a measured one from the Crystallography Open Database"}, "ground_state": {"method": "r²SCAN+rVV10", "program": "dft", "energy_above_hull_meV_per_atom": 338, "band_gap_eV": 4.72, "magnetic_order": "none"}, "notes_on_the_results": {"notes": ["Under pressure the cell's shape doesn't follow smoothly, so the numbers that follow may be far off, and don't count as results. With 2% less and more volume (steps of 0.02 in ln V), and the shape and atoms relaxed, the pressure changes by +0.24 and −0.21 GPa, which is a bulk modulus of 11.1 GPa. Each 1% of volume changes a by −0.04%, b by 0.43% and c by 0.42%, and the angles too. The r²SCAN+rVV10 gap changes by −32 meV when squeezed and by +32 meV when stretched, so dE/d ln V is 1.60 eV and dE/dP is −143.5 meV per GPa. The least direct gap changes by −26 meV when squeezed and by +25 meV when stretched, so its dE/d ln V is 1.28 eV and its dE/dP is −114.8 meV per GPa.", "Its elastic constants didn't settle whether the structure is mechanically stable, and these results are for it with its symmetry kept.", "The remaining notes are on the crystal's structure and ground state.", "Its volume ends 10% smaller and its cell's c ends 7% shorter than in the measured structure from which it began. The calculation leaves out thermal and zero-point expansion."]}, "run_times": {"this_property": ["r²SCAN+rVV10 relaxation in a fixed cell, 9 runs (24 atoms, 180 k-points): from 7 s (1 step) to 43 s (6 steps) on 16 vCPUs (Intel Xeon), summing to 3.3 min.", "r²SCAN+rVV10 single point with band energies, 3 runs (24 atoms, 36 k-points, bands at 55 k-points): 8 to 14 s each on 16 vCPUs (Intel Xeon), summing to 30 s.", "Together these used 61 vCPU-minutes."]}}